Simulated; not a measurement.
{"formula": "Nd2Cu2O5", "space_group": "Pbam", "property": "phonon spectrum", "method": {"name": "harmonic phonons by finite displacements in r²SCAN", "program": "Our DFT code for the forces and phonopy 4.13 for the interpolation, with our own scripts for the force constants and sums", "known_error": "In our tests of r²SCAN on magnetic insulators, mostly with a U, the highest optical frequency at Γ, without any longitudinal shift, was typically 1% from the measured one and at worst 35% (17 crystals), and the entropy, which lacks the spins' part, up to 22% too low (4)."}, "notes": ["The force constants are from frozen waves at 8 distinct wavevectors, on a superlattice that is at least 7 Å across.", "The LO–TO splitting is from Born charges and ε∞ found by perturbation theory in our DFT code with PBEsol+U, on the crystal as relaxed in PBEsol+U, with a U of 7 eV on Cu, so the longitudinal modes and the highest frequency are less sure than the rest.", "The optical frequencies at Γ are without the shift of the longitudinal modes.", "On a superlattice under 10 Å across the displacements may be off by 5% or more, since it has few of the long waves on which they rest.", "The sums over the modes are given whether or not the crystal survives to each temperature, and leave out anharmonicity, thermal expansion and the spins' part.", "The sums also lack the part of the 4f electrons that are held in the core.", "An instability between the calculated wavevectors could be missed, as could a weak one to a uniform strain.", "The Debye temperature is that of a Debye spectrum with the same mean frequency, and can lie far from the usual one, which rests on the sound waves.", "The dispersion's lines are in the reciprocal axes of the conventional cell, and run from Γ up to the wave that doubles the primitive cell. A point with * is interpolated, which is least sure for the lowest branches, and can make a real mode imaginary. At ζ = 0 the longitudinal modes have their shift for that direction. On a superlattice under 10 Å across, a low mode with * can be off by half or more, as one was in our test of HfVGe.", "Wavevectors q are in the reciprocal axes of the conventional cell.", "Our tests of these vibrations against measurement had no crystal with a partly filled 4f shell in the core.", "The remaining notes are on the crystal's structure and ground state.", "Nd is calculated as trivalent, with its 4f electrons held in the core, so their moment and levels are left out. Its PAW file is pslibrary's, regenerated with an added f projector that was set by agreement with VASP.", "r²SCAN can choose the wrong magnetic order, or give one to a crystal that really has none."], "caution": "The crystal's structure or ground state is in some doubt; see the notes after the results.", "values": {"has_imaginary_modes": false, "highest_frequency_cm-1": 715, "optical_frequencies_at_gamma_cm-1": [66, 71, 76, 86, 103, 125, 138, 138, 139, 143, 154, 160, 160, 161, 171, 179, 190, 191, 196, 210, 214, 218, 225, 226, 267, 283, 305, 310, 320, 320, 323, 324, 332, 338, 358, 361, 380, 380, 388, 405, 422, 453, 478, 495, 541, 542, 551, 668, 669, 675, 675], "highest_longitudinal_frequency_at_gamma_cm-1": 715, "frequencies_at_zone_boundary_cm-1": {"q = (1/2, 0, 1/2)": [37, 37, 68, 68, 118, 118, 122, 122, 136, 136, 147, 147, 160, 160, 164, 164, 176, 176, 195, 195, 197, 197, 233, 233, 257, 257, 261, 261, 273, 273, 278, 278, 307, 307, 332, 332, 339, 339, 378, 378, 421, 421, 430, 430, 474, 474, 501, 501, 501, 501, 622, 622, 640, 640], "q = (1/2, 1/2, 1/2)": [38, 38, 60, 60, 119, 119, 126, 126, 132, 132, 142, 142, 166, 166, 168, 168, 170, 170, 196, 196, 211, 211, 235, 235, 246, 246, 248, 248, 283, 283, 289, 289, 302, 302, 330, 330, 340, 340, 374, 374, 421, 421, 433, 433, 474, 474, 499, 499, 501, 501, 622, 622, 639, 639], "q = (0, 1/2, 0)": [45, 45, 50, 50, 81, 81, 83, 83, 112, 112, 141, 141, 153, 153, 160, 160, 182, 182, 186, 186, 194, 194, 210, 210, 225, 225, 257, 257, 309, 309, 320, 320, 324, 324, 331, 331, 360, 360, 380, 380, 393, 393, 416, 416, 458, 458, 524, 524, 555, 555, 668, 668, 675, 675], "q = (1/2, 1/2, 0)": [53, 53, 80, 80, 84, 84, 92, 92, 122, 122, 124, 124, 151, 151, 161, 161, 166, 166, 174, 174, 181, 181, 216, 216, 219, 219, 278, 278, 290, 290, 306, 306, 311, 311, 324, 324, 351, 351, 386, 386, 403, 403, 429, 429, 492, 492, 536, 536, 539, 539, 671, 671, 673, 673], "q = (1/2, 0, 0)": [75, 75, 78, 78, 86, 86, 90, 90, 97, 97, 135, 135, 151, 151, 161, 161, 165, 165, 174, 174, 193, 193, 205, 205, 217, 217, 275, 275, 291, 291, 306, 306, 311, 311, 324, 324, 347, 347, 386, 386, 405, 405, 430, 430, 496, 496, 524, 524, 546, 546, 671, 671, 673, 673], "q = (0, 0, 1/2)": [77, 80, 92, 95, 112, 116, 124, 130, 141, 142, 146, 153, 154, 157, 160, 165, 169, 187, 193, 196, 202, 216, 223, 225, 245, 246, 252, 257, 277, 283, 283, 297, 304, 316, 326, 337, 337, 340, 367, 376, 410, 411, 427, 455, 458, 480, 486, 489, 494, 514, 616, 633, 637, 643], "q = (0, 1/2, 1/2)": [80, 80, 97, 97, 124, 124, 130, 130, 139, 139, 143, 143, 160, 160, 161, 161, 169, 169, 207, 207, 217, 217, 221, 221, 223, 223, 263, 263, 280, 280, 290, 290, 315, 315, 330, 330, 339, 339, 371, 371, 418, 418, 430, 430, 469, 469, 490, 490, 504, 504, 623, 623, 641, 641]}, "dispersion_cm-1": {"(ζ, 0, 0)": {"ζ = 0": [0, 0, 0, 66, 71, 76, 86, 103, 125, 138, 138, 143, 144, 154, 160, 160, 161, 171, 190, 191, 191, 196, 210, 218, 225, 226, 234, 267, 291, 305, 310, 320, 320, 323, 324, 332, 358, 361, 370, 380, 380, 405, 422, 444, 471, 478, 495, 541, 551, 575, 667, 669, 675, 675], "ζ = 1/4*": [45, 47, 58, 75, 76, 79, 90, 90, 114, 117, 135, 139, 156, 156, 156, 163, 166, 171, 176, 184, 185, 197, 203, 207, 220, 229, 252, 268, 288, 304, 307, 315, 318, 322, 324, 326, 350, 351, 383, 384, 388, 406, 427, 435, 479, 498, 501, 538, 545, 564, 669, 670, 674, 674], "ζ = 1/2": [75, 75, 78, 78, 86, 86, 90, 90, 97, 97, 135, 135, 151, 151, 161, 161, 165, 165, 174, 174, 193, 193, 205, 205, 217, 217, 275, 275, 291, 291, 306, 306, 311, 311, 324, 324, 347, 347, 386, 386, 405, 405, 430, 430, 496, 496, 524, 524, 546, 546, 671, 671, 673, 673]}, "(0, ζ, 0)": {"ζ = 0": [0, 0, 0, 66, 71, 76, 86, 103, 125, 138, 138, 139, 143, 160, 160, 161, 171, 171, 179, 191, 196, 201, 210, 214, 218, 225, 234, 283, 305, 310, 320, 320, 323, 324, 324, 338, 358, 361, 380, 380, 388, 399, 421, 422, 453, 478, 501, 542, 551, 560, 667, 669, 675, 675], "ζ = 1/4*": [23, 26, 43, 60, 67, 78, 85, 104, 114, 124, 139, 143, 146, 158, 160, 160, 175, 177, 185, 188, 193, 199, 210, 212, 221, 225, 241, 275, 307, 309, 320, 320, 323, 324, 325, 337, 358, 361, 380, 380, 389, 398, 418, 419, 454, 469, 510, 536, 553, 558, 668, 669, 675, 675], "ζ = 1/2": [45, 45, 50, 50, 81, 81, 83, 83, 112, 112, 141, 141, 153, 153, 160, 160, 182, 182, 186, 186, 194, 194, 210, 210, 225, 225, 257, 257, 309, 309, 320, 320, 324, 324, 331, 331, 360, 360, 380, 380, 393, 393, 416, 416, 458, 458, 524, 524, 555, 555, 668, 668, 675, 675]}, "(0, 0, ζ)": {"ζ = 0": [0, 0, 0, 66, 71, 76, 86, 103, 125, 138, 138, 139, 143, 154, 160, 160, 171, 179, 190, 191, 191, 196, 210, 214, 218, 225, 226, 267, 283, 305, 310, 320, 320, 324, 332, 338, 350, 358, 361, 380, 388, 405, 422, 435, 453, 478, 495, 541, 542, 551, 667, 669, 675, 715], "ζ = 1/4*": [63, 65, 76, 101, 108, 108, 119, 126, 129, 136, 140, 144, 151, 159, 163, 178, 185, 186, 187, 196, 210, 222, 227, 230, 237, 238, 241, 258, 260, 266, 267, 293, 295, 314, 318, 328, 331, 354, 366, 376, 396, 418, 446, 460, 463, 466, 474, 511, 521, 525, 656, 658, 664, 672], "ζ = 1/2": [77, 80, 92, 95, 112, 116, 124, 130, 141, 142, 146, 153, 154, 157, 160, 165, 169, 187, 193, 196, 202, 216, 223, 225, 245, 246, 252, 257, 277, 283, 283, 297, 304, 316, 326, 337, 337, 340, 367, 376, 410, 411, 427, 455, 458, 480, 486, 489, 494, 514, 616, 633, 637, 643]}}, "density_of_states": {"bin_width_cm-1": 40, "percent_of_modes": [0, 5, 8, 11, 12, 9, 8, 9, 7, 4, 6, 4, 6, 3, 0, 1, 6, 0]}, "mean_frequency_cm-1": 289, "mean_frequency_by_element_cm-1": {"Nd": 130, "Cu": 230, "O": 377}, "debye_temperature_of_the_mean_frequency_K": 555, "widest_gap_cm-1": 40, "branch_groups": [{"branches": 50, "range_cm-1": [0, 575], "kinetic_energy_percent": {"O": 53, "Nd": 24, "Cu": 23}}, {"branches": 4, "range_cm-1": [615, 715], "kinetic_energy_percent": {"O": 92}}], "zero_point_energy_meV_per_atom": 53.8, "vibrational_free_energy_meV_per_atom": {"50 K": 54, "100 K": 52, "200 K": 40, "298 K": 20, "600 K": -81, "1000 K": -271}, "vibrational_entropy_J_per_K_mol_atoms": {"50 K": 1.7, "100 K": 6.3, "200 K": 15.9, "298 K": 23.5, "600 K": 39.2, "1000 K": 51.6}, "isochoric_heat_capacity_J_per_K_mol_atoms": {"50 K": 3.8, "100 K": 10.0, "200 K": 17.4, "298 K": 20.7, "600 K": 23.7, "1000 K": 24.5}, "isochoric_specific_heat_at_298_K_J_per_g_K": 0.376, "mean_on_site_force_constant_N_per_m": {"Nd": 176, "Cu": 251, "O": 156}, "rms_displacement_along_one_axis_at_298_K_Å": {"Nd": 0.075, "Cu": 0.069, "O": 0.091}, "rms_displacement_along_one_axis_at_0_K_Å": {"Nd": 0.033, "Cu": 0.038, "O": 0.059}, "rms_displacement_by_axis_at_298_K_Å": {"Nd": {"a": 0.083, "b": 0.072, "c": 0.069}, "Cu": {"a": 0.074, "b": 0.075, "c": 0.056}, "O": {"a": 0.093, "b": 0.097, "c": 0.084}}}, "structure": {"cell": {"a": 5.666, "b": 10.08, "c": 3.769}, "sites": [["Nd", "4g", 0.1505, 0.1491, 0], ["Cu", "4h", 0.1902, 0.4053, 0.5], ["O", "2b", 0, 0, 0.5], ["O", "4g", 0.2231, 0.3998, 0], ["O", "4h", 0.0857, 0.7067, 0.5]], "relaxed_in": "r²SCAN", "starting_structure": "a measured one from the Crystallography Open Database"}, "ground_state": {"method": "r²SCAN", "program": "our DFT code", "energy_above_hull_meV_per_atom": 31, "magnetic_order_without_4f_moments": "antiferromagnetic"}, "notes_on_the_results": {"notes": ["The zone's boundary is listed only where a wave doubles the cell. The softest mode there has 72% of its kinetic energy on Nd and 27% on O. O moves furthest.", "The forces are those of its calculated antiferromagnetic order at 0 K.", "The remaining notes are on the crystal's structure and ground state.", "Another structure of this formula, one from Alexandria in space group C2/m, lies 5 meV per atom below the crystal.", "Without a U, the gap in r²SCAN of a compound with moments on an open d shell can be several times too narrow."]}, "run_times": {"this_property": ["Our DFT code, r²SCAN single point, 79 runs (spin-polarised): from 64 s (36 atoms, 128 k-points) to 7.8 min (72 atoms, 64 k-points) on 16 vCPUs, summing to 6.4 h.", "Our DFT code, PBEsol+U single point, 2 runs (36 atoms, 24 k-points, spin-polarised): 42 to 52 s each on 4 vCPUs (AMD EPYC).", "Our DFT code, PBEsol+U single point (36 atoms, 90 k-points, spin-polarised): 34 s on 16 vCPUs (AMD EPYC).", "Our DFT code, PBEsol+U search for the lowest filling of the orbitals (36 atoms, 8 k-points, spin-polarised, light settings): 24 s on 4 vCPUs (AMD EPYC).", "Our DFT code, PBEsol+U relaxation (36 atoms, 24 k-points, spin-polarised, 8 steps): 1.9 min on 16 vCPUs (AMD EPYC).", "Our DFT code, PBEsol+U single point with band energies, 3 runs (36 atoms, 90 k-points, spin-polarised): from 36 s (bands at 24 k-points) to 63 s (bands at 57 k-points) on 16 vCPUs (AMD EPYC), summing to 2.4 min.", "Our DFT code, PBEsol+U DFPT permittivity and Born charges with their ground state (36 atoms, 48 k-points, 192-point k-mesh for the field's response in a reduced basis, spin-polarised): 9.2 min on 32 vCPUs (AMD EPYC).", "phonopy, phonon spectrum and thermal properties from given force constants (18 atoms): 3 s on 4 vCPUs (AMD EPYC).", "phonopy, phonon density of states from given force constants (18 atoms): 2 s on 4 vCPUs (AMD EPYC).", "phonopy, phonon dispersion from given force constants (18 atoms): 2 s on 4 vCPUs (AMD EPYC).", "Together these used 108 vCPU-hours."]}}